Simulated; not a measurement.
{"material": "NbAu₂ on AlN(000-1)", "family": "contacts to nitride semiconductors", "design": {"semiconductor": "AlN", "face": "(000-1)", "contact": "NbAu2"}, "name": "NbAu₂ on AlN(000-1)", "semiconductor": "AlN", "semiconductor_face": "(000-1)", "contact": "NbAu2", "contact_structure": "relaxed from COD 1510446", "contact_space_group": "P6/mmm", "spin": "none, so any magnetic order is left out", "terminating_element": null, "segregated_element": null, "method": "Periodic cells of alternating semiconductor and contact, each with two interfaces and its own orientation of the contact, which takes the strain. The learned potential PET-MAD chose each cell's endings and arrangement. Our DFT code then relaxed all but the semiconductor's middle in r²SCAN (PAW, 480 eV). A barrier joins r²SCAN's Fermi level to the bulk's HSE06 band edges through the electrostatic potential in that middle, with spin–orbit coupling in the valence edge. It is the named face's, and the interface energy is the mean of that face's and the opposite one's. The interface energy is against the bulk semiconductor and the strained contact, whose strain energy is the learned potential's, at the chemical potentials given, which are in the middle of any range that is left free, and against the pure element for any added atoms. That with no reservoir has each cell at the potentials that favour it least, of those that the two crystals allow. A relaxation has settled once its forces are under 0.12 eV/Å and the next step promises under 0.03 eV, or once they are under 0.35 eV/Å and two steps have gained under 0.03 eV.", "check_against_measurements": {"summary": "This method failed its comparison with measurements on such contacts. Against published electron barriers of 13 contacts on GaN and AlN, it was 1.16 eV off (root mean square), though studies of n-type and p-type layers differ by more than that among themselves. Within one study, the difference between two contacts was 1.00 eV off, which is worse than the 0.42 eV of predicting none. AlGaN₂, BN, most compounds and interface energies are unchecked. That comparison came before the search was made to favour stoichiometric faces, and a rerun of most of its cases was still worse than predicting none. The calculated gaps of GaN and AlN are 3.15 and 5.61 eV, against a measured 3.43 (Liu et al., MRS Proceedings) and 6.02 (Physical Review B 82, 075208, 2010). So these values are this method's, and aren't known to be a real contact's.", "properties": {}}, "notes": ["on this polar face the barrier is rough, as the potential's slope in the semiconductor's middle is followed in a straight line to the face", "every interface is clean and at 0 K; the search lets the outer 3 to 4 Å of each crystal mix, which for a reactive metal can take up most or all of the contact, as that may be only 11 Å thick", "the search is short and can miss the lowest arrangement, and the barriers have no image lowering or band bending", "the k-mesh is shifted to leave out the zone's centre, so states at a band's very edge aren't sampled; a negative barrier means that the Fermi level lies in the band, and its size is rough", "VASP supplied the band edges' small steps from the k-mesh to the true extrema, and the spin–orbit shift", "in choosing the cells, any more or less N than a stoichiometric face has was priced at whichever end of the semiconductor's range of chemical potentials favours it least", "the search could add or remove outer atoms, so the element that meets the contact needn't be the one that usually ends this face"], "electron_barrier_eV": 2.57, "hole_barrier_eV": 3.04, "hse06_band_gap_eV": 5.61, "interface_energy_J_per_m2": 1.91, "interface_energy_with_no_reservoir_J_per_m2": 1.97, "values_are": "means over the cells", "cells_without_a_result": 0, "barrier_standard_error_eV": 0.37, "barrier_standard_error_is": "from these cells' scatter", "chemical_potentials_against_the_elements_eV": {"Al": -1.63, "N": -1.63, "Nb": -0.25, "Au": -0.13}, "cells": [{"contact_face": "(0001)", "contact_strains_percent": [1.8, 1.8], "area_angstrom2": 58.5, "formula": "Al63Au30N63Nb15", "electron_barrier_eV": 2.97, "hole_barrier_eV": 2.63, "interface_energy_J_per_m2": 1.96, "rough_electron_barrier_at_the_opposite_face_eV": 2.69, "k_mesh": [4, 4, 1], "largest_force_eV_per_angstrom": 0.061, "relaxation_settled": true, "thickest_mixed_layer_angstrom": 0.0, "contact_atoms": 45, "contact_atoms_over_3.6_angstrom_from_the_semiconductors": 30, "structure_from_the_learned_potential": {"lattice_angstrom": [[6.212, 5.38, 0.0], [-7.765, 2.69, 0.0], [2.971, -1.733, 36.872]], "species": ["Au", "Au", "Au", "Au", "Au", "Au", "Nb", "Nb", "Nb", "Au", "Au", "Au", "Au", "Au", "Au", "Al", "Al", "Al", "Al", "Al", "Al", "Al", "N", "N", "N", "N", "N", "N", "N", "Al", "Al", "Al", "Al", "Al", "Al", "Al", "N", "N", "N", "N", "N", "N", "N", "Al", "Al", "Al", "Al", "Al", "Al", "Al", "N", "N", "N", "N", "N", "N", "N", "Al", "Al", "Al", "Al", "Al", "Al", "Al", "N", "N", "N", "N", "N", "N", "N", "Al", "Al", "Al", "Al", "Al", "Al", "Al", "N", "N", "N", "N", "N", "N", "N", "Al", "Al", "Al", "Al", "Al", "Al", "Al", "N", "N", "N", "N", "N", "N", "N", "Al", "Al", "Al", "Al", "Al", "Al", "Al", "N", "N", "N", "N", "N", "N", "N", "Al", "Al", "Al", "Al", "Al", "Al", "Al", "N", "N", "N", "N", "N", "N", "N", "Al", "Al", "Al", "Al", "Al", "Al", "Al", "N", "N", "N", "N", "N", "N", "N", "Nb", "Nb", "Nb", "Au", "Au", "Au", "Au", "Au", "Au", "Nb", "Nb", "Nb", "Au", "Au", "Au", "Au", "Au", "Au", "Nb", "Nb", "Nb", "Au", "Au", "Au", "Au", "Au", "Au", "Nb", "Nb", "Nb"], "cartesian_positions_angstrom": [[-5.079, 3.565, -15.385], [2.225, 3.58, -15.364], [-2.503, 2.631, -15.381], [-0.388, 4.382, -15.38], [-0.872, 7.084, -15.367], [4.32, 5.346, -15.363], [-2.979, 5.339, -13.907], [0.122, 1.751, -13.934], [1.672, 6.235, -13.934], [-4.915, 3.455, -12.668], [2.053, 3.404, -12.633], [-2.296, 2.627, -12.659], [-0.407, 4.632, -12.662], [-0.994, 7.312, -12.635], [4.09, 5.252, -12.635], [-0.014, 5.366, -10.293], [3.136, 5.37, -10.294], [-3.109, 5.382, -10.146], [-1.552, 8.053, -10.268], [-1.561, 2.695, -10.245], [-4.665, 2.713, -10.285], [1.565, 2.701, -10.25], [1.56, 6.275, -9.758], [-3.112, 3.593, -9.648], [-6.225, 3.596, -9.672], [-1.536, 0.901, -9.665], [-0.0, 3.573, -9.665], [3.114, 3.591, -9.638], [-1.552, 6.266, -9.649], [1.556, 6.275, -7.78], [-3.108, 3.582, -7.718], [-6.217, 3.588, -7.744], [-1.547, 0.897, -7.741], [0.001, 3.583, -7.741], [3.102, 3.592, -7.713], [-1.546, 6.277, -7.72], [-4.665, 2.68, -7.192], [3.102, 5.39, -7.187], [-1.551, 2.689, -7.174], [1.552, 2.687, -7.172], [0.013, 5.38, -7.19], [-1.552, 8.069, -7.173], [-3.104, 5.38, -7.173], [-4.661, 2.685, -5.268], [-3.104, 5.379, -5.255], [-1.552, 2.688, -5.26], [0.007, 5.379, -5.267], [0.002, 0.001, -5.259], [1.553, 2.688, -5.258], [3.104, 5.386, -5.265], [-6.21, 3.585, -4.689], [3.106, 3.59, -4.692], [-3.109, 3.583, -4.693], [-1.549, 6.274, -4.692], [-1.553, 0.895, -4.689], [-0.001, 3.587, -4.69], [1.553, 6.276, -4.688], [-6.212, 3.586, -2.781], [3.106, 3.586, -2.781], [-3.106, 3.586, -2.781], [-1.553, 6.276, -2.781], [-1.553, 0.897, -2.781], [0.0, 3.586, -2.781], [1.553, 6.276, -2.781], [-4.659, 2.69, -2.193], [-3.106, 5.38, -2.193], [-1.553, 2.69, -2.193], [0.0, 5.38, -2.193], [0.0, 0.0, -2.193], [1.553, 2.69, -2.193], [3.106, 5.38, -2.193], [-4.659, 2.69, -0.294], [-3.106, 5.38, -0.294], [-1.553, 2.69, -0.294], [0.0, 5.38, -0.294], [0.0, 0.0, -0.294], [1.553, 2.69, -0.294], [3.106, 5.38, -0.294], [-6.212, 3.586, 0.294], [3.106, 3.586, 0.294], [-3.106, 3.586, 0.294], [-1.553, 6.276, 0.294], [-1.553, 0.897, 0.294], [0.0, 3.586, 0.294], [1.553, 6.276, 0.294], [-6.212, 3.586, 2.193], [3.106, 3.586, 2.193], [-3.106, 3.586, 2.193], [-1.553, 6.276, 2.193], [-1.553, 0.897, 2.193], [0.0, 3.586, 2.193], [1.553, 6.276, 2.193], [-4.659, 2.69, 2.781], [-3.106, 5.38, 2.781], [-1.553, 2.69, 2.781], [0.0, 5.38, 2.781], [0.0, 0.0, 2.781], [1.553, 2.69, 2.781], [3.106, 5.38, 2.781], [-4.658, 2.69, 4.682], [-3.102, 5.383, 4.674], [-1.538, 2.685, 4.671], [-0.01, 5.37, 4.671], [-0.004, 0.001, 4.674], [1.55, 2.704, 4.671], [3.108, 5.375, 4.674], [-6.224, 3.606, 5.248], [3.106, 3.583, 5.292], [-3.082, 3.587, 5.248], [-1.55, 6.278, 5.291], [-1.556, 0.898, 5.292], [0.0, 3.586, 5.325], [1.542, 6.255, 5.249], [-6.23, 3.628, 7.12], [-3.062, 3.581, 7.12], [1.526, 6.24, 7.12], [-1.551, 6.278, 7.188], [-1.555, 0.897, 7.188], [3.107, 3.584, 7.188], [0.001, 3.586, 7.246], [-4.659, 2.689, 7.552], [-7.746, 2.703, 7.765], [3.085, 5.389, 7.765], [-3.102, 5.356, 7.766], [1.568, 2.701, 7.856], [-1.55, 2.673, 7.857], [-0.016, 5.385, 7.856], [-4.658, 2.689, 9.343], [3.03, 5.441, 9.644], [-7.67, 2.724, 9.644], [-3.122, 5.28, 9.645], [-0.04, 5.464, 9.784], [1.648, 2.683, 9.784], [-1.602, 2.612, 9.784], [1.524, 6.42, 10.228], [-6.07, 3.54, 10.229], [-3.215, 3.485, 10.228], [3.213, 3.666, 10.307], [-1.676, 6.327, 10.305], [-1.535, 0.762, 10.308], [0.001, 3.586, 10.375], [4.661, 4.484, 11.74], [-4.658, 2.688, 11.868], [0.003, 3.588, 12.397], [0.576, 0.893, 13.144], [-2.611, 4.446, 13.141], [-0.552, 6.278, 13.146], [2.619, 2.73, 13.149], [2.061, 5.429, 13.146], [-2.039, 1.758, 13.147], [4.665, 4.488, 14.505], [-4.654, 2.696, 14.55], [0.009, 3.595, 14.979], [2.076, 5.409, 16.008], [-2.597, 4.476, 16.004], [0.547, 0.895, 16.005], [-0.531, 6.291, 16.006], [2.615, 2.712, 16.006], [-2.058, 1.775, 16.002], [-4.657, 2.699, 17.362], [4.663, 4.492, 17.308], [0.002, 3.598, 17.506], [2.078, 5.382, 18.762], [-2.589, 4.502, 18.762], [0.507, 0.9, 18.755], [-0.513, 6.293, 18.764], [2.592, 2.687, 18.757], [-2.084, 1.802, 18.753], [-4.665, 2.701, 20.203], [4.654, 4.494, 20.204], [-0.003, 3.601, 20.29]]}, "structure_relaxed_in_r2scan": {"lattice_angstrom": [[6.212, 5.38, 0.0], [-7.765, 2.69, 0.0], [2.962, -1.739, 36.965]], "species": ["Au", "Au", "Au", "Au", "Au", "Au", "Nb", "Nb", "Nb", "Au", "Au", "Au", "Au", "Au", "Au", "Al", "Al", "Al", "Al", "Al", "Al", "Al", "N", "N", "N", "N", "N", "N", "N", "Al", "Al", "Al", "Al", "Al", "Al", "Al", "N", "N", "N", "N", "N", "N", "N", "Al", "Al", "Al", "Al", "Al", "Al", "Al", "N", "N", "N", "N", "N", "N", "N", "Al", "Al", "Al", "Al", "Al", "Al", "Al", "N", "N", "N", "N", "N", "N", "N", "Al", "Al", "Al", "Al", "Al", "Al", "Al", "N", "N", "N", "N", "N", "N", "N", "Al", "Al", "Al", "Al", "Al", "Al", "Al", "N", "N", "N", "N", "N", "N", "N", "Al", "Al", "Al", "Al", "Al", "Al", "Al", "N", "N", "N", "N", "N", "N", "N", "Al", "Al", "Al", "Al", "Al", "Al", "Al", "N", "N", "N", "N", "N", "N", "N", "Al", "Al", "Al", "Al", "Al", "Al", "Al", "N", "N", "N", "N", "N", "N", "N", "Nb", "Nb", "Nb", "Au", "Au", "Au", "Au", "Au", "Au", "Nb", "Nb", "Nb", "Au", "Au", "Au", "Au", "Au", "Au", "Nb", "Nb", "Nb", "Au", "Au", "Au", "Au", "Au", "Au", "Nb", "Nb", "Nb"], "cartesian_positions_angstrom": [[-5.034, 3.553, -15.427], [2.21, 3.549, -15.421], [-2.452, 2.624, -15.436], [-0.384, 4.428, -15.446], [-0.874, 7.126, -15.417], [4.299, 5.32, -15.403], [-2.941, 5.307, -14.108], [0.129, 1.778, -14.173], [1.7, 6.211, -14.156], [-4.839, 3.403, -12.686], [2.026, 3.312, -12.664], [-2.206, 2.577, -12.693], [-0.385, 4.699, -12.704], [-0.996, 7.394, -12.664], [4.06, 5.18, -12.647], [-0.014, 5.37, -10.309], [3.132, 5.368, -10.302], [-3.121, 5.39, -10.233], [-1.557, 8.057, -10.281], [-1.558, 2.698, -10.267], [-4.663, 2.706, -10.291], [1.561, 2.693, -10.269], [1.559, 6.272, -9.73], [-3.112, 3.603, -9.658], [-6.226, 3.59, -9.664], [-1.539, 0.905, -9.658], [0.002, 3.576, -9.662], [3.11, 3.589, -9.636], [-1.564, 6.262, -9.656], [1.555, 6.274, -7.797], [-3.108, 3.59, -7.751], [-6.218, 3.588, -7.762], [-1.549, 0.898, -7.758], [0.0, 3.584, -7.761], [3.105, 3.588, -7.739], [-1.555, 6.273, -7.751], [-4.662, 2.684, -7.186], [3.102, 5.387, -7.178], [-1.555, 2.692, -7.17], [1.551, 2.688, -7.166], [0.007, 5.381, -7.183], [-1.554, 8.066, -7.168], [-3.106, 5.38, -7.159], [-4.661, 2.686, -5.277], [-3.106, 5.38, -5.262], [-1.554, 2.691, -5.269], [0.004, 5.381, -5.276], [-0.0, -0.001, -5.268], [1.552, 2.689, -5.267], [3.103, 5.384, -5.273], [-6.211, 3.585, -4.683], [3.105, 3.59, -4.682], [-3.109, 3.584, -4.683], [-1.55, 6.275, -4.682], [-1.553, 0.897, -4.682], [-0.001, 3.588, -4.682], [1.552, 6.277, -4.682], [-6.212, 3.586, -2.781], [3.106, 3.586, -2.781], [-3.106, 3.586, -2.781], [-1.553, 6.276, -2.781], [-1.553, 0.897, -2.781], [0.0, 3.586, -2.781], [1.553, 6.276, -2.781], [-4.659, 2.69, -2.193], [-3.106, 5.38, -2.193], [-1.553, 2.69, -2.193], [0.0, 5.38, -2.193], [0.0, 0.0, -2.193], [1.553, 2.69, -2.193], [3.106, 5.38, -2.193], [-4.659, 2.69, -0.294], [-3.106, 5.38, -0.294], [-1.553, 2.69, -0.294], [0.0, 5.38, -0.294], [0.0, 0.0, -0.294], [1.553, 2.69, -0.294], [3.106, 5.38, -0.294], [-6.212, 3.586, 0.294], [3.106, 3.586, 0.294], [-3.106, 3.586, 0.294], [-1.553, 6.276, 0.294], [-1.553, 0.897, 0.294], [0.0, 3.586, 0.294], [1.553, 6.276, 0.294], [-6.212, 3.586, 2.193], [3.106, 3.586, 2.193], [-3.106, 3.586, 2.193], [-1.553, 6.276, 2.193], [-1.553, 0.897, 2.193], [0.0, 3.586, 2.193], [1.553, 6.276, 2.193], [-4.659, 2.69, 2.781], [-3.106, 5.38, 2.781], [-1.553, 2.69, 2.781], [0.0, 5.38, 2.781], [0.0, 0.0, 2.781], [1.553, 2.69, 2.781], [3.106, 5.38, 2.781], [-4.658, 2.69, 4.694], [-3.102, 5.382, 4.682], [-1.538, 2.686, 4.678], [-0.01, 5.369, 4.678], [-0.003, 0.002, 4.682], [1.549, 2.704, 4.678], [3.106, 5.376, 4.682], [-6.222, 3.608, 5.243], [3.106, 3.583, 5.28], [-3.082, 3.586, 5.244], [-1.55, 6.278, 5.28], [-1.556, 0.899, 5.279], [0.0, 3.587, 5.314], [1.54, 6.256, 5.243], [-6.226, 3.628, 7.13], [-3.063, 3.578, 7.132], [1.525, 6.244, 7.13], [-1.552, 6.277, 7.188], [-1.553, 0.897, 7.187], [3.107, 3.585, 7.188], [0.001, 3.586, 7.246], [-4.659, 2.69, 7.547], [-7.746, 2.702, 7.737], [3.087, 5.39, 7.738], [-3.104, 5.358, 7.741], [1.566, 2.705, 7.838], [-1.546, 2.672, 7.838], [-0.018, 5.383, 7.837], [-4.662, 2.69, 9.358], [3.034, 5.439, 9.633], [-7.678, 2.721, 9.634], [-3.118, 5.29, 9.639], [-0.042, 5.481, 9.788], [1.66, 2.676, 9.79], [-1.618, 2.605, 9.789], [1.527, 6.416, 10.19], [-6.078, 3.54, 10.19], [-3.215, 3.493, 10.189], [3.216, 3.671, 10.275], [-1.677, 6.331, 10.276], [-1.534, 0.76, 10.274], [-0.0, 3.587, 10.362], [4.65, 4.491, 11.779], [-4.641, 2.692, 11.95], [0.001, 3.591, 12.361], [0.572, 0.892, 13.166], [-2.61, 4.453, 13.161], [-0.552, 6.275, 13.157], [2.6, 2.73, 13.148], [2.057, 5.425, 13.171], [-2.036, 1.772, 13.165], [4.659, 4.488, 14.55], [-4.66, 2.689, 14.678], [-0.002, 3.59, 15.006], [2.07, 5.397, 16.007], [-2.6, 4.477, 16.002], [0.532, 0.894, 16.01], [-0.533, 6.287, 16.013], [2.603, 2.705, 15.992], [-2.07, 1.78, 16.003], [-4.669, 2.696, 17.428], [4.668, 4.483, 17.395], [0.002, 3.59, 17.502], [2.075, 5.38, 18.779], [-2.586, 4.488, 18.775], [0.514, 0.898, 18.775], [-0.517, 6.282, 18.792], [2.591, 2.696, 18.763], [-2.073, 1.798, 18.774], [-4.661, 2.69, 20.094], [4.659, 4.487, 20.128], [0.001, 3.594, 20.248]]}}, {"contact_face": "(10-10)", "contact_strains_percent": [-0.1, -1.9], "area_angstrom2": 25.1, "formula": "Al27Au18N27Nb8", "electron_barrier_eV": 2.91, "hole_barrier_eV": 2.69, "interface_energy_J_per_m2": 1.89, "rough_electron_barrier_at_the_opposite_face_eV": 2.63, "k_mesh": [6, 6, 1], "largest_force_eV_per_angstrom": 0.054, "relaxation_settled": true, "thickest_mixed_layer_angstrom": 0.0, "contact_atoms": 26, "contact_atoms_over_3.6_angstrom_from_the_semiconductors": 19, "structure_from_the_learned_potential": {"lattice_angstrom": [[4.659, 2.69, 0.0], [-4.659, 2.69, 0.0], [2.859, 1.044, 40.938]], "species": ["Nb", "Nb", "Au", "Au", "Au", "Au", "Au", "Au", "Al", "Al", "Al", "N", "N", "N", "Al", "Al", "Al", "N", "N", "N", "Al", "Al", "Al", "N", "N", "N", "Al", "Al", "Al", "N", "N", "N", "Al", "Al", "Al", "N", "N", "N", "Al", "Al", "Al", "N", "N", "N", "Al", "Al", "Al", "N", "N", "N", "Al", "Al", "Al", "N", "N", "N", "Al", "Al", "Al", "N", "N", "N", "Nb", "Nb", "Au", "Au", "Au", "Au", "Nb", "Nb", "Au", "Au", "Au", "Au", "Nb", "Nb", "Au", "Au", "Au", "Au"], "cartesian_positions_angstrom": [[-2.284, 3.103, -16.744], [0.042, 1.757, -16.726], [2.515, 3.38, -15.244], [-0.131, 4.177, -15.236], [1.24, 1.066, -14.23], [-0.945, 2.338, -12.752], [3.307, 2.33, -12.568], [1.189, 4.038, -12.565], [-0.02, 5.346, -10.265], [1.572, 2.724, -10.263], [-1.541, 2.682, -10.262], [1.541, 0.903, -9.74], [-1.54, 0.902, -9.635], [0.001, 3.572, -9.635], [1.549, 0.899, -7.766], [-1.55, 0.898, -7.725], [-0.0, 3.584, -7.725], [-1.563, 2.696, -7.18], [1.555, 2.682, -7.18], [-4.651, 2.692, -7.18], [-1.557, 2.692, -5.264], [0.004, 0.001, -5.263], [1.554, 2.686, -5.263], [1.552, 0.897, -4.684], [-1.552, 0.897, -4.692], [-0.0, 3.585, -4.692], [1.553, 0.897, -2.781], [-1.553, 0.897, -2.781], [0.0, 3.586, -2.781], [-1.553, 2.69, -2.193], [0.0, 0.0, -2.193], [1.553, 2.69, -2.193], [-1.553, 2.69, -0.294], [0.0, 0.0, -0.294], [1.553, 2.69, -0.294], [1.553, 0.897, 0.294], [-1.553, 0.897, 0.294], [0.0, 3.586, 0.294], [1.553, 0.897, 2.193], [-1.553, 0.897, 2.193], [0.0, 3.586, 2.193], [-1.553, 2.69, 2.781], [0.0, 0.0, 2.781], [1.553, 2.69, 2.781], [-1.553, 2.69, 4.685], [0.001, -0.001, 4.668], [1.555, 2.691, 4.668], [1.543, 0.902, 5.278], [-1.55, 0.888, 5.28], [0.009, 3.588, 5.28], [1.53, 0.91, 7.165], [0.018, 3.59, 7.168], [3.112, 3.569, 7.168], [-1.565, 2.697, 7.694], [1.566, 2.694, 7.82], [0.003, 5.367, 7.819], [-1.575, 2.702, 9.524], [-0.038, 5.329, 9.733], [1.579, 2.749, 9.733], [-3.102, 3.584, 10.272], [-0.059, 3.488, 10.281], [-1.498, 0.996, 10.28], [-0.613, 2.146, 12.042], [-2.923, 3.479, 12.294], [-0.591, 4.828, 13.264], [1.732, 3.473, 13.265], [0.579, 1.454, 14.803], [-1.728, 2.788, 14.804], [2.911, 2.793, 16.144], [0.587, 4.148, 16.143], [-1.75, 2.803, 17.502], [0.574, 1.451, 17.503], [-0.586, 4.816, 18.858], [1.744, 3.471, 18.84], [-0.587, 2.128, 20.202], [-2.916, 3.474, 20.198], [-0.594, 4.817, 21.563], [1.738, 3.475, 21.54], [0.577, 1.462, 22.941], [-1.76, 2.794, 22.947]]}, "structure_relaxed_in_r2scan": {"lattice_angstrom": [[4.659, 2.69, 0.0], [-4.659, 2.69, 0.0], [2.919, 1.004, 40.828]], "species": ["Nb", "Nb", "Au", "Au", "Au", "Au", "Au", "Au", "Al", "Al", "Al", "N", "N", "N", "Al", "Al", "Al", "N", "N", "N", "Al", "Al", "Al", "N", "N", "N", "Al", "Al", "Al", "N", "N", "N", "Al", "Al", "Al", "N", "N", "N", "Al", "Al", "Al", "N", "N", "N", "Al", "Al", "Al", "N", "N", "N", "Al", "Al", "Al", "N", "N", "N", "Al", "Al", "Al", "N", "N", "N", "Nb", "Nb", "Au", "Au", "Au", "Au", "Nb", "Nb", "Au", "Au", "Au", "Au", "Nb", "Nb", "Au", "Au", "Au", "Au"], "cartesian_positions_angstrom": [[-2.326, 3.129, -16.594], [-0.016, 1.805, -16.579], [2.399, 3.33, -15.175], [-0.131, 4.322, -15.172], [1.181, 1.113, -14.04], [-1.05, 2.404, -12.81], [3.288, 2.396, -12.518], [1.125, 4.033, -12.52], [-0.018, 5.343, -10.271], [1.577, 2.724, -10.274], [-1.539, 2.681, -10.295], [1.545, 0.901, -9.734], [-1.537, 0.909, -9.626], [-0.002, 3.566, -9.627], [1.556, 0.895, -7.79], [-1.546, 0.897, -7.74], [0.003, 3.579, -7.74], [-1.56, 2.693, -7.168], [1.558, 2.678, -7.172], [-4.646, 2.69, -7.172], [-1.556, 2.691, -5.268], [0.007, -0.001, -5.27], [1.557, 2.684, -5.27], [1.554, 0.896, -4.676], [-1.55, 0.895, -4.685], [0.003, 3.584, -4.685], [1.553, 0.897, -2.781], [-1.553, 0.897, -2.781], [0.0, 3.586, -2.781], [-1.553, 2.69, -2.193], [0.0, 0.0, -2.193], [1.553, 2.69, -2.193], [-1.553, 2.69, -0.294], [0.0, 0.0, -0.294], [1.553, 2.69, -0.294], [1.553, 0.897, 0.294], [-1.553, 0.897, 0.294], [0.0, 3.586, 0.294], [1.553, 0.897, 2.193], [-1.553, 0.897, 2.193], [0.0, 3.586, 2.193], [-1.553, 2.69, 2.781], [0.0, 0.0, 2.781], [1.553, 2.69, 2.781], [-1.554, 2.69, 4.695], [-0.002, -0.0, 4.676], [1.552, 2.691, 4.676], [1.541, 0.903, 5.267], [-1.553, 0.888, 5.271], [0.007, 3.59, 5.271], [1.527, 0.911, 7.166], [0.016, 3.591, 7.175], [3.109, 3.569, 7.174], [-1.57, 2.699, 7.672], [1.563, 2.693, 7.797], [0.002, 5.369, 7.797], [-1.576, 2.703, 9.518], [-0.046, 5.329, 9.737], [1.573, 2.754, 9.736], [-3.104, 3.585, 10.248], [-0.068, 3.49, 10.239], [-1.504, 1.003, 10.24], [-0.597, 2.133, 12.053], [-2.94, 3.491, 12.283], [-0.577, 4.82, 13.296], [1.746, 3.466, 13.31], [0.585, 1.449, 14.819], [-1.724, 2.79, 14.785], [2.916, 2.8, 16.13], [0.585, 4.141, 16.135], [-1.741, 2.805, 17.481], [0.58, 1.448, 17.509], [-0.586, 4.811, 18.864], [1.751, 3.479, 18.833], [-0.583, 2.126, 20.197], [-2.912, 3.473, 20.195], [-0.583, 4.816, 21.572], [1.748, 3.472, 21.529], [0.589, 1.466, 22.925], [-1.754, 2.786, 22.927]]}}, {"contact_face": "(11-20)", "contact_strains_percent": [-1.9, -3.8], "area_angstrom2": 41.8, "formula": "Al45Au22N45Nb13", "electron_barrier_eV": 1.82, "hole_barrier_eV": 3.79, "interface_energy_J_per_m2": 1.88, "rough_electron_barrier_at_the_opposite_face_eV": 2.83, "k_mesh": [6, 4, 1], "largest_force_eV_per_angstrom": 0.103, "relaxation_settled": true, "thickest_mixed_layer_angstrom": 0.0, "contact_atoms": 35, "contact_atoms_over_3.6_angstrom_from_the_semiconductors": 24, "structure_from_the_learned_potential": {"lattice_angstrom": [[4.659, 2.69, 0.0], [-6.212, 5.38, 0.0], [1.651, 1.383, 37.061]], "species": ["Au", "Au", "Nb", "Au", "Au", "Nb", "Nb", "Nb", "Au", "Au", "Au", "Au", "Al", "Al", "Al", "Al", "Al", "N", "N", "N", "N", "N", "Al", "Al", "Al", "Al", "Al", "N", "N", "N", "N", "N", "Al", "Al", "Al", "Al", "Al", "N", "N", "N", "N", "N", "Al", "Al", "Al", "Al", "Al", "N", "N", "N", "N", "N", "Al", "Al", "Al", "Al", "Al", "N", "N", "N", "N", "N", "Al", "Al", "Al", "Al", "Al", "N", "N", "N", "N", "N", "Al", "Al", "Al", "Al", "Al", "N", "N", "N", "N", "N", "Al", "Al", "Al", "Al", "Al", "N", "N", "N", "N", "N", "Al", "Al", "Al", "Al", "Al", "N", "N", "N", "N", "N", "Nb", "Nb", "Nb", "Au", "Au", "Au", "Au", "Au", "Au", "Nb", "Nb", "Nb", "Nb", "Au", "Au", "Au", "Au", "Nb", "Nb", "Au", "Au", "Au", "Au"], "cartesian_positions_angstrom": [[-2.442, 4.568, -15.274], [1.216, 3.612, -15.28], [1.332, 0.729, -15.242], [-0.127, 5.932, -15.238], [-1.105, 2.246, -15.234], [3.65, 2.069, -15.232], [-0.614, 4.068, -13.054], [-2.96, 2.757, -13.059], [-3.032, 5.578, -12.738], [1.789, 2.597, -12.739], [-0.704, 6.93, -12.655], [-0.531, 1.237, -12.658], [-0.004, 5.403, -10.331], [-1.536, 2.671, -10.329], [0.012, 0.007, -10.26], [-3.09, 5.376, -10.218], [1.559, 2.703, -10.224], [-3.099, 3.566, -9.69], [-0.014, 3.6, -9.696], [1.56, 0.899, -9.667], [3.12, 3.585, -9.647], [-1.544, 6.288, -9.649], [-3.104, 3.573, -7.756], [-0.01, 3.594, -7.758], [1.553, 0.897, -7.738], [-1.546, 6.278, -7.735], [3.111, 3.591, -7.734], [-3.104, 5.372, -7.186], [1.547, 2.694, -7.186], [-1.552, 2.693, -7.173], [0.003, 5.378, -7.173], [0.003, 0.001, -7.168], [-3.105, 5.377, -5.268], [-1.552, 2.692, -5.264], [0.003, 5.378, -5.264], [0.001, -0.0, -5.26], [1.551, 2.691, -5.268], [1.555, 0.897, -4.689], [-3.106, 3.586, -4.685], [-1.553, 6.274, -4.688], [3.104, 3.586, -4.688], [0.0, 3.586, -4.684], [1.553, 0.897, -2.781], [-3.106, 3.586, -2.781], [-1.553, 6.276, -2.781], [3.106, 3.586, -2.781], [0.0, 3.586, -2.781], [-3.106, 5.38, -2.193], [-1.553, 2.69, -2.193], [0.0, 5.38, -2.193], [0.0, 0.0, -2.193], [1.553, 2.69, -2.193], [-3.106, 5.38, -0.294], [-1.553, 2.69, -0.294], [0.0, 5.38, -0.294], [0.0, 0.0, -0.294], [1.553, 2.69, -0.294], [1.553, 0.897, 0.294], [-3.106, 3.586, 0.294], [-1.553, 6.276, 0.294], [3.106, 3.586, 0.294], [0.0, 3.586, 0.294], [1.553, 0.897, 2.193], [-3.106, 3.586, 2.193], [-1.553, 6.276, 2.193], [3.106, 3.586, 2.193], [0.0, 3.586, 2.193], [-3.106, 5.38, 2.781], [-1.553, 2.69, 2.781], [0.0, 5.38, 2.781], [0.0, 0.0, 2.781], [1.553, 2.69, 2.781], [-3.103, 5.374, 4.664], [-1.557, 2.694, 4.671], [0.004, 5.373, 4.672], [0.003, 0.002, 4.665], [1.55, 2.695, 4.662], [1.56, 0.902, 5.268], [-3.111, 3.586, 5.304], [-1.55, 6.274, 5.273], [3.104, 3.589, 5.274], [-0.003, 3.579, 5.304], [1.577, 0.914, 7.135], [-1.545, 6.268, 7.143], [3.099, 3.601, 7.145], [-3.122, 3.578, 7.197], [-0.013, 3.572, 7.196], [0.018, 0.016, 7.716], [-3.101, 5.399, 7.788], [-0.027, 5.363, 7.815], [1.575, 2.685, 7.808], [-1.573, 2.674, 7.825], [0.004, 0.023, 9.537], [-3.062, 5.385, 9.649], [1.586, 2.726, 9.678], [-0.026, 5.303, 9.708], [-1.62, 2.696, 9.725], [-3.193, 3.629, 10.232], [0.0, 3.486, 10.267], [-1.561, 6.365, 10.304], [3.179, 3.552, 10.351], [-4.654, 6.27, 10.382], [-4.878, 4.564, 11.902], [-2.953, 7.238, 12.031], [0.044, 1.539, 11.994], [-2.366, 3.564, 12.514], [0.272, 4.346, 12.523], [-3.657, 5.575, 14.34], [-1.368, 6.965, 14.44], [-1.247, 1.247, 14.43], [1.142, 2.519, 14.532], [1.04, 5.451, 14.882], [-1.248, 4.122, 14.888], [2.977, 2.114, 16.99], [0.644, 0.77, 16.977], [-3.129, 4.645, 16.994], [-0.796, 5.987, 17.007], [-1.778, 2.294, 17.009], [0.552, 3.641, 17.051], [1.038, 5.473, 19.391], [-1.29, 4.128, 19.387], [1.165, 2.57, 19.434], [-1.167, 1.229, 19.401], [-3.733, 5.67, 19.413], [-1.408, 7.023, 19.408]]}, "structure_relaxed_in_r2scan": {"lattice_angstrom": [[4.659, 2.69, 0.0], [-6.212, 5.38, 0.0], [1.545, 1.559, 37.042]], "species": ["Au", "Au", "Nb", "Au", "Au", "Nb", "Nb", "Nb", "Au", "Au", "Au", "Au", "Al", "Al", "Al", "Al", "Al", "N", "N", "N", "N", "N", "Al", "Al", "Al", "Al", "Al", "N", "N", "N", "N", "N", "Al", "Al", "Al", "Al", "Al", "N", "N", "N", "N", "N", "Al", "Al", "Al", "Al", "Al", "N", "N", "N", "N", "N", "Al", "Al", "Al", "Al", "Al", "N", "N", "N", "N", "N", "Al", "Al", "Al", "Al", "Al", "N", "N", "N", "N", "N", "Al", "Al", "Al", "Al", "Al", "N", "N", "N", "N", "N", "Al", "Al", "Al", "Al", "Al", "N", "N", "N", "N", "N", "Al", "Al", "Al", "Al", "Al", "N", "N", "N", "N", "N", "Nb", "Nb", "Nb", "Au", "Au", "Au", "Au", "Au", "Au", "Nb", "Nb", "Nb", "Nb", "Au", "Au", "Au", "Au", "Nb", "Nb", "Au", "Au", "Au", "Au"], "cartesian_positions_angstrom": [[-2.404, 4.612, -15.291], [1.224, 3.668, -15.289], [1.375, 0.791, -15.218], [-0.103, 6.0, -15.233], [-1.081, 2.278, -15.226], [3.657, 2.109, -15.199], [-0.568, 4.122, -13.07], [-2.93, 2.824, -13.071], [-3.008, 5.621, -12.776], [1.829, 2.661, -12.776], [-0.685, 6.982, -12.662], [-0.491, 1.303, -12.656], [-0.016, 5.412, -10.31], [-1.532, 2.66, -10.308], [0.01, 0.008, -10.299], [-3.096, 5.373, -10.265], [1.553, 2.702, -10.266], [-3.098, 3.568, -9.684], [-0.011, 3.602, -9.682], [1.557, 0.899, -9.666], [3.112, 3.575, -9.643], [-1.56, 6.288, -9.646], [-3.105, 3.575, -7.772], [-0.009, 3.592, -7.771], [1.55, 0.894, -7.766], [-1.555, 6.28, -7.756], [3.108, 3.582, -7.754], [-3.109, 5.372, -7.176], [1.545, 2.69, -7.175], [-1.553, 2.689, -7.17], [-0.001, 5.38, -7.17], [0.001, -0.0, -7.16], [-3.108, 5.377, -5.275], [-1.554, 2.69, -5.272], [-0.0, 5.378, -5.273], [-0.0, -0.001, -5.268], [1.55, 2.689, -5.274], [1.553, 0.896, -4.678], [-3.107, 3.585, -4.678], [-1.554, 6.274, -4.679], [3.104, 3.586, -4.679], [-0.001, 3.586, -4.678], [1.553, 0.897, -2.781], [-3.106, 3.586, -2.781], [-1.553, 6.276, -2.781], [3.106, 3.586, -2.781], [0.0, 3.586, -2.781], [-3.106, 5.38, -2.193], [-1.553, 2.69, -2.193], [0.0, 5.38, -2.193], [0.0, 0.0, -2.193], [1.553, 2.69, -2.193], [-3.106, 5.38, -0.294], [-1.553, 2.69, -0.294], [0.0, 5.38, -0.294], [0.0, 0.0, -0.294], [1.553, 2.69, -0.294], [1.553, 0.897, 0.294], [-3.106, 3.586, 0.294], [-1.553, 6.276, 0.294], [3.106, 3.586, 0.294], [0.0, 3.586, 0.294], [1.553, 0.897, 2.193], [-3.106, 3.586, 2.193], [-1.553, 6.276, 2.193], [3.106, 3.586, 2.193], [0.0, 3.586, 2.193], [-3.106, 5.38, 2.781], [-1.553, 2.69, 2.781], [0.0, 5.38, 2.781], [0.0, 0.0, 2.781], [1.553, 2.69, 2.781], [-3.099, 5.363, 4.674], [-1.55, 2.684, 4.683], [0.009, 5.363, 4.686], [0.004, -0.01, 4.673], [1.554, 2.683, 4.671], [1.564, 0.889, 5.256], [-3.102, 3.574, 5.294], [-1.547, 6.263, 5.262], [3.107, 3.575, 5.264], [0.006, 3.566, 5.295], [1.584, 0.894, 7.136], [-1.541, 6.252, 7.149], [3.109, 3.576, 7.151], [-3.108, 3.557, 7.21], [0.0, 3.548, 7.21], [0.028, -0.002, 7.699], [-3.098, 5.379, 7.764], [-0.02, 5.348, 7.769], [1.589, 2.659, 7.79], [-1.558, 2.645, 7.797], [0.033, 0.007, 9.543], [-3.071, 5.352, 9.651], [1.586, 2.691, 9.698], [-0.019, 5.293, 9.678], [-1.59, 2.658, 9.731], [-3.166, 3.584, 10.158], [0.013, 3.497, 10.19], [-1.562, 6.336, 10.246], [3.195, 3.51, 10.339], [-4.65, 6.239, 10.364], [-4.915, 4.438, 11.928], [-2.926, 7.162, 11.992], [-0.008, 1.387, 12.095], [-2.315, 3.546, 12.435], [0.281, 4.356, 12.444], [-3.743, 5.788, 14.327], [-1.459, 7.212, 14.471], [-1.306, 1.469, 14.539], [1.086, 2.72, 14.538], [0.953, 5.685, 14.776], [-1.328, 4.347, 14.794], [2.897, 2.355, 16.996], [0.556, 1.01, 16.992], [-3.213, 4.89, 16.951], [-0.867, 6.212, 16.972], [-1.887, 2.553, 17.023], [0.463, 3.872, 17.013], [0.949, 5.703, 19.371], [-1.383, 4.352, 19.372], [1.081, 2.808, 19.408], [-1.246, 1.458, 19.386], [-3.835, 5.89, 19.392], [-1.509, 7.237, 19.378]]}}], "notes_on_the_results": {"notes": ["the search could add or remove atoms at the chemical potentials given, as if from a reservoir, and the interface energy includes what that gained; had the two crystals been their only source, with pure elements left over, the same cells would give 1.97 J/m², or less if those elements reacted in turn"]}, "run_times": ["structure search with the learned potential PET-MAD, 3 runs (80 to 171 atoms): 314 to 720 s each on 16 vCPUs (AMD EPYC, Intel Xeon).", "r²SCAN relaxation in our DFT code, 3 runs (80 to 171 atoms): 217 to 317 s each on 16 vCPUs (Intel Xeon).", "r²SCAN single point in our DFT code (171 atoms): 2,039 s on 16 vCPUs (Intel Xeon).", "r²SCAN single point in our DFT code, 2 runs (80 to 125 atoms): 131 to 380 s each on 16 vCPUs (Intel Xeon)."]}